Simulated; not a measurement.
{"material": "amorphous SiO₂/largely crystalline HfO₂ with an oxide layer of 50% Ce and 50% In", "family": "dipole layers between amorphous silica and largely crystalline hafnia", "design": {"dopant": "Ce", "codopant": "In", "share": 50}, "added_cations_1e14_per_cm2": {"Ce": 3.63, "In": 3.63}, "method": "Learned potentials made this structure. NEP89 quenched the two films, and PET-MAD relaxed them, and then, with every mass set to 25 u, melted the middle of the stack at 5000 K, held it at 3200 K for 4.5 ps, cooled it to 1400 K in 9 ps and then to 100 K, and relaxed it. r²SCAN at 500 eV (PAW, Γ point, dipole correction) then relaxed it for up to 12 steps, towards 0.12 eV/Å. Atoms tagged 0 stayed where the potentials put them, and those tagged 2 moved as one body. The undoped stacks' and crystalline oxides' values were calculated beforehand in the DFT code, with the same PAW files. A threshold shift is the vacuum step of a blank, which is the same stack with a layer of HfO₂, less this stack's.", "check_against_measurements": "This method missed its check: for six elements, differences between mean shifts were 0.32 V off, where 0.25 was allowed and predicting no change gives 0.44. That supports a large change's direction, and not its size. The other quantities are unchecked. No measured shift was compared for Ce. No measured shift was compared for In.", "limits": "There is no silicon channel, gate metal or fixed charge, and the layer was put at the interface by hand. The potentials have no explicit long-range electrostatics. PET-MAD's energies favour large dipoles more than r²SCAN's do, so it probably exaggerates differences between layers. The slab's free faces can set its gap. The melt's height is fixed by an assumed volume for each oxide, which the added thickness mostly repeats.", "note": "This is one small glass. Its step scatters from glass to glass by 0.6 to 1.2 V, depending on the layer, so only the mean of many is a prediction. A state's shares are as the DFT code divides it among the atoms, and another division would give other shares.", "zero_of_the_shifts": "The blank only adds HfO₂ to HfO₂, which should shift nothing, yet its vacuum step lies 0.26 ± 0.05 V from that of the stack with no layer, for an unknown cause. So the zero of these shifts is unsure by about that much, and those from the blank were mostly more negative than the measured ones.", "threshold_shift_of_all_cells_V": {"mean": -0.339, "standard_error": 0.061, "cells": 121, "mean_from_the_stack_with_no_layer": -0.083}, "r2SCAN": {"vacuum_step_hafnia_less_silica_eV": -0.118, "slab_gap_eV": 0.863, "highest_filled_state_shares": {"O": 0.92, "Si": 0.0, "Hf": 0.01, "Ce": 0.02, "In": 0.04}, "lowest_empty_state_shares": {"O": 0.03, "Si": 0.0, "Hf": 0.0, "Ce": 0.97, "In": 0.0}, "threshold_shift_V": -0.898, "largest_force_left_eV_per_angstrom": 0.07, "dopants": {"Ce": {"effective_coordination_number": 3.77, "oxygen_bond_angstrom": 2.111, "share_of_its_oxygens_on_Si": 0.5, "share_of_its_oxygens_on_Hf": 0.35}, "In": {"effective_coordination_number": 5.04, "oxygen_bond_angstrom": 2.141, "share_of_its_oxygens_on_Si": 0.56, "share_of_its_oxygens_on_Hf": 0.44}}, "Si_O_Si_bridges": 41, "oxygens_on_one_Si": 15, "O_O_bonds": 0}, "structure_from_the_learned_potentials": {"cell_angstrom": [10.5, 10.5, 29.0], "elements": "O Si O O O Si Si Si Si O O Si O O O O Si O O O O O O Si O Si O O O O O Si O O O O Si O O Si O O Si O Si Si O O O Si Si Si Si O Si Si O Si O O O Si Si O O O O O O O O O O Hf O O O Hf Hf Hf O O O Hf O O O O Hf Hf Hf Hf O Hf Hf O O O O O Hf Hf O O O Hf Hf Hf O O O O O O O Hf O O O O O O O Hf O O Hf Hf Hf O O Hf O O O O Hf O O O O O O Hf O O Ce O In O O In O O O O O O O O O Ce In Ce Ce In", "tags": "1001110111111100000110001101011101111010101110000101000111010000011100012222111221212111111121221122212122212222111211122112121221112211221122121111111111111111111111", "positions_angstrom": [[2.866, 8.247, 11.485], [4.524, 10.298, 5.68], [1.972, 4.996, 6.226], [3.265, 10.34, 9.833], [4.106, 3.799, 10.687], [6.588, 8.878, 12.493], [3.104, 3.962, 6.796], [0.542, 5.466, 11.095], [5.677, 7.317, 9.921], [1.016, 8.951, 9.724], [9.994, 4.222, 11.097], [9.135, 8.403, 14.369], [1.546, 10.499, 11.888], [7.43, 4.579, 10.726], [4.598, 0.019, 7.318], [3.506, 0.895, 5.017], [0.924, 6.164, 6.691], [7.426, 4.479, 6.073], [9.435, 8.549, 8.39], [1.906, 5.234, 10.253], [6.103, 7.641, 11.474], [1.912, 10.171, 6.622], [0.801, 6.593, 8.261], [9.848, 1.529, 6.024], [1.172, 5.702, 12.6], [8.506, 3.654, 11.56], [3.828, 8.836, 5.456], [9.45, 0.226, 12.017], [4.62, 3.964, 6.129], [0.275, 1.116, 14.101], [1.883, 3.111, 12.521], [0.091, 7.712, 9.211], [3.237, 8.404, 7.975], [1.483, 8.718, 16.554], [8.416, 3.624, 13.144], [3.771, 1.519, 18.136], [2.143, 9.445, 10.752], [7.57, 10.186, 7.273], [2.378, 2.702, 16.497], [2.565, 8.672, 6.5], [6.911, 10.242, 11.627], [9.697, 3.078, 6.431], [0.227, 0.003, 12.937], [4.37, 6.327, 10.033], [3.82, 1.65, 16.417], [2.15, 1.126, 5.9], [9.974, 0.565, 7.338], [9.91, 5.659, 6.308], [6.497, 2.114, 6.66], [3.449, 4.959, 9.81], [7.138, 0.727, 6.09], [8.204, 0.583, 11.085], [8.919, 4.444, 6.779], [8.658, 4.427, 8.398], [4.135, 9.626, 8.603], [7.276, 4.936, 9.162], [5.369, 8.783, 9.261], [1.719, 4.385, 13.477], [6.092, 4.233, 8.276], [8.797, 9.357, 15.652], [2.488, 2.455, 6.796], [8.942, 10.105, 8.156], [6.124, 3.7, 6.732], [1.508, 7.546, 6.017], [8.492, 1.073, 5.245], [6.873, 6.535, 9.142], [8.581, 0.152, 9.596], [10.252, 6.802, 10.529], [3.309, 4.565, 8.262], [6.03, 0.002, 5.144], [0.724, 1.404, 5.167], [5.318, 8.914, 13.474], [3.642, 2.718, 22.165], [5.392, 3.835, 22.446], [0.146, 5.245, 21.964], [5.386, 5.206, 23.915], [1.86, 6.59, 19.926], [7.158, 0.36, 19.88], [7.198, 5.46, 19.85], [7.145, 1.252, 23.556], [7.143, 10.495, 21.974], [8.814, 1.435, 16.263], [1.891, 10.456, 23.928], [5.439, 2.917, 18.597], [7.14, 7.969, 22.157], [5.737, 8.626, 16.546], [1.877, 9.32, 20.212], [3.638, 9.365, 18.324], [1.995, 8.051, 18.443], [3.674, 0.182, 19.824], [0.093, 5.415, 19.878], [1.874, 2.854, 18.578], [3.631, 5.246, 21.965], [8.803, 2.733, 17.975], [8.896, 3.834, 22.449], [8.889, 5.208, 23.916], [1.842, 4.077, 20.31], [5.43, 6.599, 20.048], [8.898, 10.456, 23.926], [5.393, 10.456, 23.929], [5.39, 9.086, 22.456], [3.66, 5.575, 19.861], [3.639, 10.494, 21.972], [9.478, 6.924, 14.829], [0.145, 2.719, 22.167], [3.636, 6.497, 23.55], [1.893, 3.836, 22.453], [0.138, 0.302, 19.842], [0.144, 10.496, 21.968], [0.139, 7.97, 22.16], [5.396, 2.399, 23.976], [1.885, 7.649, 23.98], [8.915, 4.151, 20.3], [5.423, 9.36, 20.237], [7.326, 9.5, 18.388], [3.644, 1.249, 23.556], [10.432, 6.862, 18.239], [8.91, 6.671, 20.265], [7.249, 6.932, 18.337], [1.895, 2.398, 23.983], [5.39, 7.646, 23.978], [0.185, 4.088, 18.288], [8.983, 3.99, 16.322], [7.138, 6.499, 23.545], [0.321, 1.523, 18.038], [7.135, 5.245, 21.96], [5.448, 8.09, 18.509], [8.891, 9.087, 22.452], [0.145, 1.248, 23.556], [3.179, 4.91, 14.051], [3.745, 6.916, 18.221], [8.864, 8.085, 18.845], [7.147, 2.72, 22.162], [8.886, 7.649, 23.977], [5.381, 1.423, 20.064], [8.915, 1.43, 19.762], [1.888, 9.087, 22.453], [3.638, 7.97, 22.166], [2.82, 0.432, 15.764], [0.029, 9.081, 13.71], [1.889, 5.207, 23.927], [8.894, 2.399, 23.983], [8.888, 9.422, 20.395], [0.138, 6.501, 23.55], [5.212, 0.718, 15.923], [4.456, 1.442, 13.073], [3.458, 1.951, 11.655], [6.982, 1.571, 18.096], [3.378, 4.556, 16.185], [5.4, 4.1, 20.296], [1.901, 5.875, 16.558], [7.112, 10.473, 16.473], [3.155, 7.826, 14.555], [3.622, 4.161, 18.414], [1.945, 1.374, 19.99], [10.435, 9.46, 18.365], [4.842, 3.075, 16.409], [0.632, 4.098, 14.63], [8.07, 2.174, 11.017], [7.151, 4.053, 18.357], [7.949, 8.459, 13.251], [10.409, 5.62, 16.271], [9.447, 2.751, 14.655], [0.528, 10.463, 16.275], [3.778, 7.014, 12.962], [4.24, 9.414, 15.381]]}, "structure_after_r2SCAN": {"cell_angstrom": [10.5, 10.5, 29.0], "elements": "O Si O O O Si Si Si Si O O Si O O O O Si O O O O O O Si O Si O O O O O Si O O O O Si O O Si O O Si O Si Si O O O Si Si Si Si O Si Si O Si O O O Si Si O O O O O O O O O O Hf O O O Hf Hf Hf O O O Hf O O O O Hf Hf Hf Hf O Hf Hf O O O O O Hf Hf O O O Hf Hf Hf O O O O O O O Hf O O O O O O O Hf O O Hf Hf Hf O O Hf O O O O Hf O O O O O O Hf O O Ce O In O O In O O O O O O O O O Ce In Ce Ce In", "tags": "1001110111111100000110001101011101111010101110000101000111010000011100012222111221212111111121221122212122212222111211122112121221112211221122121111111111111111111111", "positions_angstrom": [[2.918, 8.366, 11.48], [4.524, 10.298, 5.68], [1.972, 4.996, 6.226], [3.276, 10.388, 9.787], [4.163, 3.823, 10.648], [6.675, 8.973, 12.446], [3.104, 3.962, 6.796], [0.587, 5.519, 11.09], [5.714, 7.349, 9.905], [1.034, 8.983, 9.708], [10.043, 4.27, 11.066], [9.256, 8.566, 14.3], [1.58, 10.634, 11.796], [7.46, 4.671, 10.728], [4.598, 0.019, 7.318], [3.506, 0.895, 5.017], [0.924, 6.164, 6.691], [7.426, 4.479, 6.073], [9.435, 8.549, 8.39], [1.953, 5.288, 10.252], [6.182, 7.719, 11.436], [1.912, 10.171, 6.622], [0.801, 6.593, 8.261], [9.848, 1.529, 6.024], [1.213, 5.795, 12.58], [8.55, 3.715, 11.517], [3.828, 8.836, 5.456], [9.484, 0.463, 12.032], [4.62, 3.964, 6.129], [0.425, 1.246, 14.052], [2.015, 3.237, 12.506], [0.109, 7.736, 9.207], [3.237, 8.404, 7.975], [1.734, 8.967, 16.496], [8.471, 3.625, 13.099], [4.01, 1.766, 18.082], [2.159, 9.526, 10.718], [7.57, 10.186, 7.273], [2.626, 2.957, 16.442], [2.565, 8.672, 6.5], [6.962, 10.344, 11.586], [9.697, 3.078, 6.431], [0.297, 0.156, 12.88], [4.407, 6.364, 10.034], [4.056, 1.891, 16.366], [2.15, 1.126, 5.9], [9.974, 0.565, 7.338], [9.91, 5.659, 6.308], [6.497, 2.114, 6.66], [3.483, 4.988, 9.804], [7.138, 0.727, 6.09], [8.25, 0.694, 11.052], [8.919, 4.444, 6.779], [8.658, 4.427, 8.398], [4.135, 9.626, 8.603], [7.28, 4.959, 9.152], [5.383, 8.804, 9.242], [1.847, 4.517, 13.448], [6.092, 4.233, 8.276], [8.978, 9.587, 15.536], [2.488, 2.455, 6.796], [8.942, 10.105, 8.156], [6.124, 3.7, 6.732], [1.508, 7.546, 6.017], [8.492, 1.073, 5.245], [6.883, 6.558, 9.094], [8.644, 0.16, 9.602], [10.279, 6.844, 10.53], [3.309, 4.565, 8.262], [6.03, 0.002, 5.144], [0.724, 1.404, 5.167], [5.398, 9.025, 13.416], [3.906, 2.992, 22.107], [5.656, 4.108, 22.388], [0.409, 5.518, 21.906], [5.649, 5.479, 23.857], [2.116, 6.853, 19.856], [7.407, 0.611, 19.831], [7.447, 5.724, 19.802], [7.409, 1.525, 23.498], [7.407, 10.768, 21.916], [9.075, 1.623, 16.267], [2.155, 10.729, 23.87], [5.686, 3.165, 18.542], [7.404, 8.242, 22.098], [5.97, 8.835, 16.478], [2.127, 9.585, 20.138], [3.893, 9.616, 18.263], [2.259, 8.293, 18.382], [3.927, 0.441, 19.772], [0.354, 5.676, 19.821], [2.127, 3.104, 18.531], [3.894, 5.519, 21.906], [9.035, 3.008, 17.986], [9.16, 4.107, 22.391], [9.153, 5.482, 23.858], [2.104, 4.346, 20.24], [5.684, 6.874, 19.994], [9.162, 10.729, 23.868], [5.657, 10.73, 23.871], [5.654, 9.36, 22.398], [3.922, 5.827, 19.807], [3.903, 10.768, 21.914], [9.59, 7.098, 14.799], [0.409, 2.992, 22.109], [3.9, 6.77, 23.492], [2.157, 4.109, 22.394], [0.402, 0.548, 19.791], [0.408, 10.77, 21.91], [0.402, 8.244, 22.102], [5.66, 2.672, 23.917], [2.149, 7.922, 23.921], [9.174, 4.399, 20.216], [5.69, 9.629, 20.171], [7.574, 9.75, 18.328], [3.908, 1.523, 23.498], [10.674, 7.109, 18.174], [9.17, 6.929, 20.218], [7.51, 7.177, 18.282], [2.159, 2.672, 23.925], [5.654, 7.92, 23.92], [0.428, 4.334, 18.235], [9.192, 4.188, 16.289], [7.401, 6.772, 23.487], [0.605, 1.755, 17.993], [7.399, 5.518, 21.902], [5.701, 8.337, 18.46], [9.154, 9.36, 22.394], [0.408, 1.521, 23.498], [3.306, 5.099, 13.966], [4.005, 7.154, 18.155], [9.118, 8.333, 18.8], [7.41, 2.993, 22.104], [9.15, 7.922, 23.918], [5.63, 1.69, 20.012], [9.173, 1.676, 19.707], [2.152, 9.36, 22.395], [3.902, 8.243, 22.107], [3.035, 0.686, 15.709], [0.119, 9.188, 13.547], [2.153, 5.48, 23.868], [9.158, 2.673, 23.924], [9.149, 9.682, 20.334], [0.402, 6.774, 23.491], [5.433, 0.934, 15.902], [4.64, 1.508, 13.15], [3.611, 2.013, 11.759], [7.229, 1.828, 18.048], [3.632, 4.796, 16.138], [5.649, 4.372, 20.23], [2.137, 6.096, 16.484], [7.34, 10.71, 16.429], [3.359, 7.979, 14.565], [3.877, 4.413, 18.357], [2.21, 1.641, 19.953], [10.674, 9.713, 18.296], [5.093, 3.311, 16.349], [0.791, 4.236, 14.623], [8.078, 2.276, 10.884], [7.396, 4.312, 18.316], [8.038, 8.57, 13.198], [10.625, 5.838, 16.234], [9.598, 2.922, 14.64], [0.736, 10.715, 16.249], [3.906, 7.179, 12.953], [4.42, 9.629, 15.388]]}, "run_times": ["melt and quench of 2 cells with the learned potential PET-MAD, 64 runs (166 atoms): 2,064 to 6,425 s each on 4 vCPUs (AMD EPYC, Intel Xeon).", "r²SCAN relaxation, 127 runs (166 atoms): 439 to 4,465 s each on 16 vCPUs (AMD EPYC, Intel Xeon).", "HSE06 single point, 4 runs (166 atoms): 802 to 1,595 s each on 16 vCPUs (AMD EPYC, Intel Xeon).", "r²SCAN relaxation, with no result as it passed its time limit: 21,604 s on 16 vCPUs (AMD EPYC)."]}